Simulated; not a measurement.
{"material": "A free film of polar orthorhombic (Pca2₁) HfO2 with (001) faces, 6 layers of cations thick, at its crystal's own lattice, with 1 × (HF taken up) on each face of the cell", "series": ["A free film of polar orthorhombic (Pca2₁) HfO2 with (001) faces, 6 layers of cations thick, at its crystal's own lattice, with both faces ended alike. What changes is the ending.", "A free film of HfO2 with faces that come from the fluorite cube's {100}, 6 layers of cations thick, at its crystal's own lattice, with 1 × (HF taken up) on each face of the cell. What changes is the phase and its face.", "A free film of a compound in the phase polar orthorhombic (Pca2₁) with (001) faces, 6 layers of cations thick, at its crystal's own lattice, with 1 × (HF taken up) on each face of the cell. What changes is the compound.", "A free film of polar orthorhombic (Pca2₁) HfO2 with (001) faces, 6 layers of cations thick, at its crystal's own lattice, with n × (HF taken up) on each face of the cell. What changes is the number n."], "method": "Plane-wave PAW DFT in VASP 6.6.1, with static nuclei and a 600 eV cutoff, on a neutral periodic film of Hf12O24H2F2 with 14 Å of vacuum and a dipole correction. It was cut from the crystal's r²SCAN+rVV10 structure (indexed on a cell of 5.225, 5.015 and 5.038 Å at 90.0°, 90.0° and 90.0°), with a face of 5.015 × 5.225 Å at 90.0°. Energies are on a 2×2 k-mesh that is shifted off Γ. Levels are on a 2×2 one with Γ, which can miss a band's edge, and so are HSE06's energies, as differences from r²SCAN+rVV10's. One-shot HSE06 is HSE06's energy and levels on r²SCAN+rVV10's orbitals, without self-consistency. There is no vibrational energy, substrate or electrode. The learned potential PET-MAD, with an electrostatic term of ours, relaxed 846 arrangements of a face on 1 cut of the crystal, with the inside held, and then 92 whole films. It also relaxed 3 starts made from the forms that like films take at another thickness or strain, in a smaller cell or in a like compound. This film comes from such a start. With steps from PET-MAD, r²SCAN+rVV10 relaxed 6 structures, and this is the lowest. The others ended +0.61, +1.41, +1.41, +1.47 and +1.57 eV from it. One that only DFT keeps may have little or no barrier against leaving its phase. No larger cell was searched, and no other phase unless this film or a like one fell into it. Every atom was free, with no symmetry. The other functionals' values are single points on that structure and on its crystal's. By our own marks, a film keeps its phase if at most a twentieth of its middle layers' bonds break, as few are new, and as vectors they lie within 0.35 Å of the crystal's on average. A bond that moves by over 1.2 Å counts as broken.", "known_errors": ["We have no measured energy for this sort of ending.", "The crystals' ionisation energies in HSE06, one-shot or self-consistent, against 9 from photoemission on oxides and GaN: 7% off on average (our mark is 10%), and 3 are too large in size; the changes between them are 71% off (mark 50%), and 24 of 27 go the right way. This missed our marks.", "A search with twice the effort, from another seed, found a lower form, by over 0.02 J/m², in 3 of 34 films with an ending or moved ions that keep their phase. The largest gain was 0.09 J/m², or 8% of their mean surface energy.", "The records give the forms so found, but a film with no such start may have missed as much.", "With hydrogen on the faces, the levels depend on which of several nearly tied arrangements is lowest. In 33 of our first 94 watered films with several forms, those within 0.1 eV of each other differed by over 0.5 eV in the vacuum's step, and by up to 1.9 eV, or 30% of an ionisation energy.", "In PBEsol, Quantum ESPRESSO's energies for each area differ from VASP's by 1.1% on average, in 82 of our bare films.", "On average over the 348 of our bare HfO2 films that had both, one-shot HSE06 differs from self-consistent HSE06 by 0.3% in the energy for each area, +0.05 eV (+0.6%) in the ionisation energy and +0.13 eV (+2.5%) in the gap.", "Another code, our DFT code, with its own PAW files, puts the polar, antipolar and tetragonal crystals' r²SCAN+rVV10 energies over the monoclinic's within 2.1 meV per cation of VASP's, and within 3.5%."], "doubts": ["Some of these results are doubtful; see the notes after them."], "thickness_at_the_crystal's_density_nm": 1.51, "r²SCAN+rVV10_phase": "Of the 42 bonds that its middle has as cut, it has broken 6, and it has made 4 new. As vectors they lie 0.77 Å from the crystal's. The coordination there is 6.7. So it has left its phase, as it was cut. Of the compound's crystals that we calculated, each turned and strained to fit, the nearest to its middle is monoclinic (P2₁/c), with the atoms a root-mean-square 0.13 Å off, and the next is non-polar orthorhombic (Pbcn), at 0.35 Å.", "energies": {"about": "The film's energy over that of its crystal and the gases, for the area of its two faces, so it's their mean. The cell takes up 2 HF, as free molecules at 0 K.", "excess_energy_J_per_m2": {"r²SCAN+rVV10": 0.294, "r²SCAN": 0.056, "PBEsol": 0.07, "LDA": 0.107, "one-shot HSE06": 0.01, "HSE06": 0.003, "spread_as_percent_of_the_main_value": 99}, "the_compound's_usual_phase": "monoclinic (P2₁/c)", "the_film's_energy_over_that_phase's_crystal_and_the_gases_meV_per_cation": {"r²SCAN+rVV10": 125.0, "r²SCAN": 76.9, "PBEsol": 79.1, "LDA": 77.7, "one-shot HSE06": 74.6, "HSE06": 73.3}, "its_own_crystal's_part_of_that_meV_per_cation": {"r²SCAN+rVV10": 44.8, "r²SCAN": 61.7, "PBEsol": 60.0, "LDA": 48.6, "one-shot HSE06": 71.9, "HSE06": 72.4}, "coverage": "3.82 × (HF taken up) per nm²", "energy_of_the_change_from_the_bare_film_eV": {"for": "each (HF taken up)", "r²SCAN+rVV10": -2.611, "r²SCAN": -2.475, "PBEsol": -2.334, "LDA": -2.787, "one-shot HSE06": -2.245, "HSE06": -2.245, "methods_agree_on_the_sign": "yes"}}, "r²SCAN+rVV10_stress": {"about": "The film's stress beyond its crystal's, as the mean of its two faces. It's positive where a face would shrink, and x is along the cell's first axis.", "excess_stress_N_per_m": {"xx": -3.28, "yy": 4.55, "xy": -1.65}}, "r²SCAN+rVV10_polarisation": {"the_crystal's_bound_charge_by_formal_charges": "0.91 e on each face of the cell (56 μC/cm²), positive on the bottom"}, "levels_eV": {"the_top's_vacuum_over_the_bottom's": {"r²SCAN+rVV10": 0.25, "r²SCAN": 0.25, "PBEsol": 0.23, "LDA": 0.23, "HSE06": 0.27}, "about_the_edges": "Against the vacuum beside each face. The film's own edges are its last filled and first empty levels, wherever in the film they lie.", "the_film's_own_edges": {"r²SCAN+rVV10": {"top": {"ionisation_energy": 7.76, "electron_affinity": 3.09}, "bottom": {"ionisation_energy": 7.51, "electron_affinity": 2.84}, "gap": 4.67}, "one-shot HSE06": {"top": {"ionisation_energy": 8.52, "electron_affinity": 2.61}, "bottom": {"ionisation_energy": 8.27, "electron_affinity": 2.36}, "gap": 5.91}, "HSE06": {"top": {"ionisation_energy": 8.51, "electron_affinity": 2.72}, "bottom": {"ionisation_energy": 8.25, "electron_affinity": 2.46}, "gap": 5.79}}}, "r²SCAN+rVV10_structure": {"about": "Coordinations are Hoppe's effective ones, with their weighted bond lengths. An anion's charge is Bader's, with its hydrogens'. A face's anions are those down to 1.2 Å under its outer layer of cations.", "space_group_within_0.05_A": "P1", "its_cut_leaves_two_like_faces": false, "the_crystal": {"coordination": 6.8, "bond_A": 2.131, "bader_charge_e": 2.66, "anions": ["4 O on 3 cations at 2.10 Å, -1.32 e", "4 O on 4 cations at 2.17 Å, -1.34 e"]}, "layers_of_cations_from_the_top": {"coordination": [6.1, 6.7, 6.7, 6.7, 6.7, 6.0], "bond_A": [2.097, 2.121, 2.123, 2.122, 2.122, 2.092], "bader_charge_e": [2.65, 2.65, 2.65, 2.65, 2.65, 2.66]}, "spacings_between_them_A": [2.627, 2.624, 2.624, 2.624, 2.619], "their_changes_from_the_crystal's_percent": [4.3, 4.2, 4.1, 4.2, 4.0], "each_face's_anions_and_any_foreign_ones_inside": {"top": ["1 F on 2 cations at 2.11 Å, -0.75 e", "1 O on 2 cations at 1.98 Å, -1.22 e", "1 O on 3 cations at 2.09 Å, -1.31 e", "1 OH on 2 cations at 2.17 Å, -0.68 e"], "bottom": ["1 F on 2 cations at 2.12 Å, -0.75 e", "1 O on 2 cations at 2.00 Å, -1.26 e", "1 O on 3 cations at 2.08 Å, -1.31 e", "1 OH on 2 cations at 2.15 Å, -0.66 e"]}, "cell_A": [[5.015, 0.0, 0.0], [0.0, 5.225, 0.0], [0.0, 0.0, 29.6]], "fractional_positions": {"F": "0.4808 0.5555 0.7642; 0.0216 0.9455 0.2368", "H": "0.7207 0.1920 0.7603; 0.6553 0.1893 0.2358", "O": "0.9846 0.4444 0.7560; 0.5895 0.0703 0.7480; 0.0811 0.9708 0.7074; 0.5112 0.6068 0.6805; 0.0055 0.5247 0.6710; 0.4441 0.1491 0.6557; 0.9387 0.0702 0.6148; 0.4943 0.7020 0.5932; 0.0014 0.6140 0.5841; 0.5571 0.2397 0.5653; 0.0590 0.1654 0.5252; 0.5037 0.7935 0.5050; 0.9964 0.7064 0.4962; 0.4401 0.3346 0.4760; 0.9410 0.2593 0.4361; 0.4980 0.8863 0.4170; 0.0055 0.7982 0.4079; 0.5618 0.4301 0.3865; 0.0574 0.3509 0.3462; 0.4992 0.9731 0.3295; 0.9914 0.8922 0.3207; 0.4246 0.5271 0.2946; 0.9169 0.4352 0.2566; 0.5187 0.0602 0.2424", "Hf": "0.7894 0.7223 0.7267; 0.2822 0.3077 0.7179; 0.2165 0.8344 0.6415; 0.7089 0.3925 0.6257; 0.7904 0.9201 0.5526; 0.2894 0.4863 0.5373; 0.2095 0.0141 0.4639; 0.7098 0.5791 0.4487; 0.7881 0.1062 0.3754; 0.2883 0.6709 0.3599; 0.1945 0.2093 0.2835; 0.7270 0.7561 0.2748"}}, "notes_on_the_results": {"doubts": ["This film has left the phase that it was cut from, so its values are those of the lowest form that was found, and its energy for each area isn't that phase's surface energy. ", "The bare film leaves this phase, so the energy of the change from it includes that, and is only rough. "]}, "run_times": ["a crystal's r²SCAN+rVV10 relaxation in VASP, with steps from PET-MAD, 6 runs (12 atoms): 264 to 519 s each on 8 vCPUs (AMD EPYC).", "a search of the faces with the learned potential PET-MAD, 5 runs (36 to 40 atoms): 280 to 597 s each on 16 vCPUs (AMD EPYC, Intel Xeon).", "a film's r²SCAN+rVV10 relaxation in VASP, with steps from PET-MAD, 18 runs (36 to 40 atoms): 459 to 2,310 s each on 16 vCPUs (AMD EPYC, Intel Xeon).", "relaxations with the learned potential PET-MAD, 3 runs (36 to 40 atoms): 41 to 85 s each on 8 vCPUs (AMD EPYC, Intel Xeon).", "a film's single points in VASP, in r²SCAN+rVV10, r²SCAN, PBEsol and the LDA, with Bader's charges by critic2, 2 runs (36 to 40 atoms): 592 to 691 s each on 16 vCPUs (AMD EPYC).", "a film's one-shot HSE06 single point in VASP, after one in r²SCAN+rVV10, 2 runs (36 to 40 atoms): 302 to 384 s each on 16 vCPUs (AMD EPYC).", "a film's HSE06 single point in VASP, after one in r²SCAN+rVV10, 2 runs (36 to 40 atoms): 1,267 to 1,397 s each on 32 vCPUs (AMD EPYC, Intel Xeon).", "a crystal's single points in VASP, in r²SCAN+rVV10, r²SCAN, PBEsol and the LDA, with Bader's charges by critic2, 2 runs (12 atoms): 144 to 257 s each on 8 vCPUs (AMD EPYC).", "a crystal's one-shot HSE06 single point in VASP, after one in r²SCAN+rVV10, 3 runs (12 atoms): 109 to 135 s each on 8 vCPUs (AMD EPYC).", "a crystal's HSE06 single point in VASP, after one in r²SCAN+rVV10 (12 atoms): 427 s on 16 vCPUs (AMD EPYC).", "a crystal's HSE06 single point in VASP, after one in r²SCAN+rVV10, 2 runs (12 atoms): 583 to 599 s each on 32 vCPUs (AMD EPYC).", "a crystal's r²SCAN+rVV10 relaxation in VASP, with steps from PET-MAD, 3 runs (12 to 24 atoms): 415 to 482 s each on 16 vCPUs (AMD EPYC).", "a crystal's single points in VASP, in r²SCAN+rVV10, r²SCAN, PBEsol and the LDA, with Bader's charges by critic2 (12 atoms): 176 s on 16 vCPUs (AMD EPYC).", "a film's relaxation in VASP, with steps from PET-MAD, with no result: 3,354 s on 16 vCPUs (Intel Xeon).", "a molecule's r²SCAN+rVV10 relaxation in VASP, and its single points in the other functionals (2 atoms): 496 s on 16 vCPUs (AMD EPYC)."]}